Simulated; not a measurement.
{"formula": "Rh5Ga2P", "space_group": "Pbam", "property": "orbital make-up of the electronic states", "method": {"name": "r²SCAN, with Löwdin's projections of the states", "program": "our DFT code", "known_error": "In our tests on 61 crystals, our DFT code and VASP agreed within 0.05 eV on a centre and 1 point on a share nine times in ten, but another choice of orbitals often changes a share by 10 to 60% of itself, and typically moves a centre by 0.1 eV, or by 0.3 for an early metal's d and 0.7 for a metal's p."}, "notes": ["Our DFT code projects the states on free atoms' orbitals, made orthogonal by Löwdin's method, and our own script averages over energy, so counts and shares are approximate.", "A shell's centre is the mean energy of the middle 80% of its filled states, over all its element's atoms, and its marks are the means around their 10% and 90% points. Its count includes its share of the bonds, so a formally empty shell has one too.", "Energies are from the Fermi level, and states are counted down to −12 eV, or −17 for Ga 4s, Ga 4p and P 3p. A shell may have gaps between its marks, so its centre is a mean and needn't be a level. Weight in a distant band can pull a mark far out, and the centre too.", "Densities of states are of both spins, and are converged to about 5%, except beside narrow peaks and in dips. Those at the Fermi level are averaged over about 0.1 eV, so beside a steep edge they take in its tail.", "The rest of the states lies in shells that aren't named, such as most elements' outer s, or in no orbital, as between the atoms. Most metals' empty p shells aren't projected on, so their neighbours' counts and shares take in part of that weight."], "structure": {"cell": {"a": 5.507, "b": 10.024, "c": 3.926}, "sites": [["Rh", "2a", 0, 0, 0], ["Rh", "4g", 0.1317, 0.2826, 0], ["Rh", "4h", 0.166, 0.598, 0.5], ["Ga", "4h", 0.1054, 0.8476, 0.5], ["P", "2c", 0, 0.5, 0]], "relaxed_in": "r²SCAN", "starting_structure": "a calculated one from the Open Quantum Materials Database"}, "values": {"filled_shells": {"Rh 4d": {"electrons_per_atom": 8.3, "centre_eV": -2.75, "lower_mark_eV": -5.4, "upper_mark_eV": -0.9}, "Ga 4s": {"electrons_per_atom": 1.1, "centre_eV": -7.55, "lower_mark_eV": -9.0, "upper_mark_eV": -3.0}, "Ga 4p": {"electrons_per_atom": 2.0, "centre_eV": -4.12, "lower_mark_eV": -7.2, "upper_mark_eV": -1.5}, "P 3p": {"electrons_per_atom": 3.3, "centre_eV": -5.59, "lower_mark_eV": -7.2, "upper_mark_eV": -2.1}}, "states_at_the_fermi_level_per_eV_per_atom": 0.58, "mean_states_per_eV_per_atom_in_ranges_from_the_fermi_level": {"−1.5 to 0 eV": 0.95, "−0.3 to 0 eV": 0.54, "0 to 0.3 eV": 0.49, "0 to 1.5 eV": 0.38}, "shares_at_the_fermi_level_percent": {"Rh 4d": 89, "Ga 4p": 4, "P 3p": 3, "Ga 4s": 1, "the rest": 3}, "states_at_the_fermi_level_per_eV_per_atom_of_its_element": {"Rh 4d": 0.82, "Ga 4s": 0.022, "Ga 4p": 0.084, "P 3p": 0.15}}, "ground_state": {"method": "r²SCAN", "program": "our DFT code", "energy_above_hull_meV_per_atom": 28, "magnetic_order": "none"}, "notes_on_the_results": {"notes": ["Within 1.5 eV of the Fermi level the density of states, per eV and atom and averaged over about 0.1 eV, is highest (1.51) at −1.30 eV. Within 1.5 eV of the Fermi level it is lowest (0.16) at +0.70 eV."]}, "run_times": {"this_property": ["Our DFT code, r²SCAN single point with density of states (16 atoms, 252 k-points, 1,428-point k-mesh for the density of states): 30 s on 16 vCPUs (AMD EPYC)."]}}